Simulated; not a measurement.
{"formula": "C12H24MgO2", "space_group": "P-1", "property": "orbital make-up of the electronic states", "method": {"name": "r²SCAN+rVV10, with Löwdin's projections of the states", "program": "our DFT code", "known_error": "In our tests on 61 crystals, our DFT code and VASP agreed within 0.05 eV on a centre and 1 point on a share nine times in ten, but another choice of orbitals often changes a share by 10 to 60% of itself, and typically moves a centre by 0.1 eV, or by 0.3 for an early metal's d and 0.7 for a metal's p."}, "notes": ["Our DFT code projects the states on free atoms' orbitals, made orthogonal by Löwdin's method, and our own script averages over energy, so counts and shares are approximate.", "A shell's centre is the mean energy of the middle 80% of its filled states, over all its element's atoms, and its marks are the means around their 10% and 90% points. Its count includes its share of the bonds, so a formally empty shell has one too.", "Energies are from the valence-band top, and states are counted down to −12 eV. A shell may have gaps between its marks, so its centre is a mean and needn't be a level. Weight in a distant band can pull a mark far out, and the centre too.", "The shares of the highest filled and the lowest empty state are means over any states that are degenerate with them. Those within 0.3 eV can differ, since a flatter band nearby can outweigh that state.", "The remaining notes are on the crystal's structure and ground state.", "The gap in r²SCAN+rVV10 is typically 20 to 30% too narrow, by our tests."], "caution": "Some of these results are doubtful; see the notes after them.", "structure": {"cell": {"a": 7.225, "b": 7.734, "c": 11.6, "alpha": 86.19, "beta": 81.33, "gamma": 70.58}, "sites": [["Mg", "2i", 0.2162, 0.1607, 0.2326], ["H", "2i", 0.052, 0.571, 0.1449], ["H", "2i", -0.076, 0.9592, 0.3618], ["H", "2i", 0.0675, 0.3548, 0.6235], ["H", "2i", 0.0623, 0.9235, 0.0776], ["H", "2i", 0.1451, 0.2264, 0.8133], ["H", "2i", 0.137, 0.6109, 0.569], ["H", "2i", 0.136, 0.7007, 0.9055], ["H", "2i", 0.1895, 0.5609, 0.3261], ["H", "2i", 0.1811, 0.1942, 0.4641], ["H", "2i", 0.1737, 0.3251, 0.0128], ["H", "2i", 0.2825, 0.7506, 0.5903], ["H", "2i", 0.2661, 0.8257, 0.8092], ["H", "2i", 0.1581, 0.8535, 0.4112], ["H", "2i", 0.282, 0.7369, 0.0934], ["H", "2i", 0.3619, 0.2895, 0.4062], ["H", "2i", 0.312, -0.0024, 0.9578], ["H", "2i", 0.3921, 0.4189, 0.8553], ["H", "2i", 0.3497, 0.3541, 0.6696], ["H", "2i", 0.3975, 0.3182, 0.0541], ["H", "2i", 0.3883, 1.029, 0.6233], ["H", "2i", 0.4704, 0.1106, 0.8866], ["H", "2i", 0.5268, 0.4576, 0.6101], ["H", "2i", 0.4303, 0.8762, 0.4336], ["H", "2i", 0.537, 0.5577, 0.7982], ["C", "2i", 0.0118, 0.6999, 0.1906], ["C", "2i", 0.052, 0.6728, 0.3174], ["C", "2i", 0.0703, 0.8555, 0.3423], ["C", "2i", 0.1371, 0.8173, 0.1377], ["C", "2i", 0.2239, 0.6425, 0.6286], ["C", "2i", 0.222, 0.7021, 0.8199], ["C", "2i", 0.3144, 0.1696, 0.3986], ["C", "2i", 0.3005, 0.2341, 0.0534], ["C", "2i", 0.4007, 0.5289, 0.7931], ["C", "2i", 0.3881, 0.479, 0.6686], ["C", "2i", 0.4127, 0.07, 0.9746], ["C", "2i", 0.4736, -0.0013, 0.4383], ["O", "2i", 0.0932, 0.7092, 0.7345], ["O", "2i", 0.1719, 0.9066, 0.235]], "relaxed_in": "r²SCAN+rVV10", "starting_structure": "a measured one from the Crystallography Open Database"}, "values": {"filled_shells": {"H 1s": {"electrons_per_atom": 0.7, "centre_eV": -6.4, "lower_mark_eV": -11.0, "upper_mark_eV": -3.3}, "C 2p": {"electrons_per_atom": 3.0, "centre_eV": -5.92, "lower_mark_eV": -9.9, "upper_mark_eV": -2.4}, "O 2p": {"electrons_per_atom": 4.4, "centre_eV": -6.16, "lower_mark_eV": -10.1, "upper_mark_eV": -2.9}}, "shares_within_0.3_eV_of_the_valence_band_top_percent": {"C 2p": 82, "H 1s": 4, "the rest": 13}, "shares_within_0.3_eV_of_the_conduction_band_bottom_percent": {"H 1s": 37, "C 2p": 21, "O 2p": 1, "the rest": 40}, "shares_of_the_highest_filled_state_percent": {"C 2p": 83, "H 1s": 4, "the rest": 13}, "shares_of_the_lowest_empty_state_percent": {"H 1s": 36, "C 2p": 19, "O 2p": 1, "the rest": 44}}, "ground_state": {"method": "r²SCAN+rVV10", "program": "our DFT code", "energy_above_hull_meV_per_atom": 224, "magnetic_order": "none"}, "notes_on_the_results": {"notes": ["What a shell has below the lowest energy that is counted, as in the 2s bands of N, O and F, is left out, so its count can be short. That limit may run through a band here, so the marks and centres of H 1s and O 2p may depend on it.", "The rest of the states lies in shells that aren't named, such as most elements' outer s, or in no orbital, as between the atoms. At the conduction-band bottom it is so large that the named shells are a poor description. Most metals' empty p shells aren't projected on, so their neighbours' counts and shares take in part of that weight.", "The remaining notes are on the crystal's structure and ground state.", "The crystal's relaxation moved far from the starting structure.", "Its volume ends 8% smaller than in the measured structure from which it began. The calculation leaves out thermal and zero-point expansion."]}, "run_times": {"this_property": ["Our DFT code, r²SCAN+rVV10 single point with density of states (78 atoms, 48 k-points, 320-point k-mesh for the density of states): 2.3 min on 16 vCPUs (AMD EPYC)."]}}